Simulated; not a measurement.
{"material": "amorphous Ti₀.₆Si₀.₄O₂ on AlGaAs₂", "family": "amorphous insulators on silicon, germanium and other cubic channels", "design": {"channel": "AlGaAs2", "host": "Ti", "guest": "Si", "share": 0.4, "nitrogen": 0}, "what": "one periodic stack of amorphous Ti₀.₆Si₀.₄O₂ and AlGaAs₂(001), with two interfaces", "formula": "Al24Ga24Ti27As40O102Si18", "method": "A stack is periodic, with two abrupt interfaces on AlGaAs₂(001), and has no native oxide, interlayer, hydrogen or fixed charge. Both of the channel's faces end in Al and Ga. The insulator has just enough extra anions to take the electrons of the faces' cut bonds. The channel is an unstrained, ordered cell of eight atoms, and not a random alloy. The insulator was melted and quenched between the faces by the learned potential PET-MAD, with every mass set to 25 u, under restraints that keep the channel whole, its back bonds free of anions, the anions apart and the film unpolarised. Then r²SCAN relaxed it for up to about eight steps at one k-point, with the channel's inner planes held, and lined up the two sides by the potentials at their atoms. The insulator's edges are medians over 6 cells of the glass alone, which PET-MAD quenched and r²SCAN relaxed. They are from PBE0 with 1/ε∞ of exact exchange, in one snapshot of PET-MAD's zero-point and 300 K vibrations. The channel's edges are HSE06's at r²SCAN's lattice, with the valence edge raised as spin–orbit coupling raises r²SCAN's. The code is our DFT code, but for the channel's lattice and spin–orbit shift and the glass's ε∞, which are VASP's.", "check_against_measurements": {"summary": "This method failed its check, against internal photoemission from one group on 12 channels and photoemission from seven groups on silicon. Between channels, a change in the insulator's conduction edge over the channel's valence edge was 0.68 eV off (root mean square), where 0.5 was allowed and predicting no change gives 0.70. A change of insulator was 0.69 eV off for electrons, against 0.64, and 0.87 for holes, against 0.92. Without silica, both were about twice as far off as predicting no change. Against internal photoemission, the conduction edges of insulators other than silica lay 0.5 eV too low on silicon, on average, and 0.5 eV too high on germanium. Barriers for holes were 0.7 eV too high on average, and Al₂O₃'s and HfO₂'s on silicon 0.9 to 2.3 eV too high. Nine of the alloy channels weren't compared, SiGe among them. The channel's gap, which the barrier for electrons subtracts, is unchecked, as are the density, the permittivity and the bonds.", "properties": {}}, "caveats": ["The potential feels no long-range field, and it sets where the ions near the interface end up, and so the interface's dipole. Melting eight pairs again in r²SCAN moved their mean barriers by up to 0.7 eV, and the standard errors leave that out.", "A stack has a gap if r²SCAN gives it over 0.3 eV at its one k-point. The others are averaged in, and the mean is unsound if they are the majority.", "By our own rule, a cell is partly crystallised if its cations' strongest Bragg peak is over half a perfect crystal's. Glassy ones have 0.15 to 0.4 of it, and some lie between.", "The hybrid's gaps of these glasses can miss those of real films by about 2 eV either way. Silica's is 9.9 eV against a measured 8.9 (Afanas'ev and Stesmans, 2000)."], "this_stack": {"electron_barrier_ev": 0.439, "hole_barrier_ev": 3.944, "r2scan_gap_at_one_k_point_ev": 0.995}, "mean_of_all_stacks": {"electron_barrier_ev": 0.273, "hole_barrier_ev": 4.11, "percent_with_a_gap": 90.0}, "partly_crystallised": false, "strongest_bragg_peak_of_the_cations": 0.222, "mean_atom_of_the_channel_faces": {"bonds_to_insulator_anions": 1.938, "bonds_to_insulator_cations": 0.062, "bonds_along_the_face": 0.0, "share_with_under_four_bonds": 0.062}, "largest_force_left_ev_angstrom": 0.114, "quench_ps": 13.8, "structure_from_learned_potential": {"lattice_angstrom": [[11.347, 0.0, 0.0], [0.0, 11.347, 0.0], [0.0, 0.0, 32.228]], "sites_fractional": [["Al", 0.9991, 0.0269, 0.4365], ["Ga", 0.2006, 0.2351, 0.4392], ["Al", 0.0217, 0.5027, 0.4466], ["Ga", 0.2115, 0.7219, 0.434], ["Al", 0.5185, 0.0282, 0.4412], ["Ga", 0.7444, 0.2281, 0.4204], ["Al", 0.5255, 0.5202, 0.4442], ["Ga", 0.7196, 0.7379, 0.4409], ["As", 0.1161, 0.3801, 0.3931], ["As", 0.3599, 0.1241, 0.4006], ["As", 0.1163, 0.8814, 0.3964], ["As", 0.3736, 0.6164, 0.3975], ["As", 0.6254, 0.3873, 0.3933], ["As", 0.88, 0.1161, 0.3831], ["As", 0.6158, 0.8789, 0.3962], ["As", 0.87, 0.6193, 0.4029], ["Al", 0.0031, 0.2551, 0.3482], ["Ga", 0.249, 0.9977, 0.3528], ["Al", 0.9922, 0.7481, 0.3549], ["Ga", 0.2526, 0.498, 0.3515], ["Al", 0.4918, 0.25, 0.3544], ["Ga", 0.7413, 0.9887, 0.3487], ["Al", 0.4942, 0.7465, 0.3531], ["Ga", 0.7548, 0.5068, 0.3517], ["As", 0.1246, 0.125, 0.3081], ["As", 0.3754, 0.375, 0.3081], ["As", 0.1246, 0.625, 0.3081], ["As", 0.3754, 0.875, 0.3081], ["As", 0.6246, 0.125, 0.3081], ["As", 0.8754, 0.375, 0.3081], ["As", 0.6246, 0.625, 0.3081], ["As", 0.8754, 0.875, 0.3081], ["Al", 0.0, 0.0, 0.2641], ["Ga", 0.25, 0.25, 0.2641], ["Al", 0.0, 0.5, 0.2641], ["Ga", 0.25, 0.75, 0.2641], ["Al", 0.5, 0.0, 0.2641], ["Ga", 0.75, 0.25, 0.2641], ["Al", 0.5, 0.5, 0.2641], ["Ga", 0.75, 0.75, 0.2641], ["As", 0.1246, 0.375, 0.2201], ["As", 0.3754, 0.125, 0.2201], ["As", 0.1246, 0.875, 0.2201], ["As", 0.3754, 0.625, 0.2201], ["As", 0.6246, 0.375, 0.2201], ["As", 0.8754, 0.125, 0.2201], ["As", 0.6246, 0.875, 0.2201], ["As", 0.8754, 0.625, 0.2201], ["Al", 0.0, 0.25, 0.176], ["Ga", 0.25, 0.0, 0.176], ["Al", 0.0, 0.75, 0.176], ["Ga", 0.25, 0.5, 0.176], ["Al", 0.5, 0.25, 0.176], ["Ga", 0.75, 0.0, 0.176], ["Al", 0.5, 0.75, 0.176], ["Ga", 0.75, 0.5, 0.176], ["As", 0.1246, 0.125, 0.132], ["As", 0.3754, 0.375, 0.132], ["As", 0.1246, 0.625, 0.132], ["As", 0.3754, 0.875, 0.132], ["As", 0.6246, 0.125, 0.132], ["As", 0.8754, 0.375, 0.132], ["As", 0.6246, 0.625, 0.132], ["As", 0.8754, 0.875, 0.132], ["Al", 0.9962, 0.0043, 0.0879], ["Ga", 0.2546, 0.2488, 0.0876], ["Al", 0.9994, 0.5017, 0.0877], ["Ga", 0.2512, 0.748, 0.0866], ["Al", 0.4994, 0.004, 0.0869], ["Ga", 0.7481, 0.2531, 0.084], ["Al", 0.4973, 0.5018, 0.0863], ["Ga", 0.7467, 0.7542, 0.0888], ["As", 0.1226, 0.3704, 0.0464], ["As", 0.3927, 0.1389, 0.0401], ["As", 0.1175, 0.8717, 0.0441], ["As", 0.3761, 0.6283, 0.0399], ["As", 0.6161, 0.3809, 0.0389], ["As", 0.8828, 0.1319, 0.0408], ["As", 0.6252, 0.8802, 0.0446], ["As", 0.8796, 0.638, 0.0458], ["Al", 0.0395, 0.2275, 0.9961], ["Ga", 0.2249, 0.0337, 0.0157], ["Al", 0.9596, 0.79, 0.9981], ["Ga", 0.2581, 0.4774, 0.0023], ["Al", 0.4762, 0.2969, 0.9831], ["Ga", 0.7653, 0.9915, 0.0003], ["Al", 0.5282, 0.738, 0.9986], ["Ga", 0.7361, 0.5324, 0.0045], ["O", 0.4078, 0.5134, 0.8414], ["O", 0.6735, 0.3083, 0.5427], ["Si", 0.6822, 0.3999, 0.7921], ["Ti", 0.5906, 0.7257, 0.5242], ["Si", 0.0018, 0.9935, 0.5679], ["O", 0.6142, 0.1527, 0.4458], ["O", 0.5346, 0.1271, 0.5842], ["Si", 0.2583, 0.4217, 0.5999], ["O", 0.0511, 0.7041, 0.8774], ["Si", 0.5295, 0.6149, 0.6716], ["O", 0.2058, 0.6432, 0.8173], ["O", 0.6543, 0.5176, 0.7649], ["O", 0.287, 0.7842, 0.4787], ["Ti", 0.3544, 0.4068, 0.5101], ["O", 0.8117, 0.6771, 0.9125], ["O", 0.2563, 0.7342, 0.942], ["O", 0.4864, 0.2062, 0.6665], ["O", 0.2575, 0.9433, 0.9053], ["Si", 0.0084, 0.0529, 0.7496], ["O", 0.5941, 0.5047, 0.6481], ["Si", 0.1001, 0.7353, 0.831], ["O", 0.1709, 0.2707, 0.8004], ["Ti", 0.6894, 0.5658, 0.6079], ["O", 0.3031, 0.8973, 0.7151], ["Si", 0.1427, 0.9625, 0.8754], ["Ti", 0.1265, 0.4034, 0.9127], ["O", 0.0076, 0.7318, 0.9518], ["O", 0.6413, 0.0907, 0.8848], ["O", 0.1807, 0.4802, 0.7012], ["O", 0.669, 0.4372, 0.8402], ["O", 0.967, 0.0175, 0.6162], ["O", 0.2823, 0.3264, 0.6356], ["O", 0.9558, 0.1809, 0.7618], ["O", 0.3572, 0.3661, 0.7604], ["O", 0.1488, 0.87, 0.8358], ["O", 0.0345, 0.4012, 0.7524], ["O", 0.5365, 0.7095, 0.6327], ["Si", 0.2483, 0.8354, 0.6756], ["O", 0.1008, 0.6258, 0.457], ["Si", 0.2251, 0.2128, 0.8428], ["O", 0.6963, 0.0399, 0.5223], ["O", 0.2526, 0.5468, 0.6244], ["O", 0.434, 0.7126, 0.5359], ["Ti", 0.1997, 0.3441, 0.7512], ["O", 0.158, 0.0907, 0.8534], ["O", 0.3653, 0.7255, 0.8657], ["Ti", 0.5364, 0.0175, 0.5371], ["O", 0.7347, 0.2149, 0.6166], ["O", 0.1431, 0.9812, 0.5655], ["Ti", 0.4377, 0.2441, 0.783], ["O", 0.9045, 0.2976, 0.5586], ["O", 0.7582, 0.7326, 0.7674], ["O", 0.7337, 0.8015, 0.4961], ["O", 0.3097, 0.5556, 0.499], ["Ti", 0.1314, 0.6545, 0.928], ["O", 0.8146, 0.3542, 0.7826], ["O", 0.489, 0.9099, 0.8815], ["O", 0.5899, 0.2941, 0.7818], ["O", 0.9918, 0.3885, 0.4829], ["O", 0.1376, 0.4005, 0.573], ["Ti", 0.2671, 0.9689, 0.6021], ["O", 0.4863, 0.7908, 0.9501], ["O", 0.645, 0.6106, 0.5554], ["O", 0.0198, 0.9394, 0.9003], ["O", 0.1405, 0.912, 0.6534], ["O", 0.5887, 0.5422, 0.916], ["Si", 0.2596, 0.5724, 0.6744], ["O", 0.6339, 0.9143, 0.8271], ["O", 0.4004, 0.9517, 0.5723], ["Si", 0.6274, 0.9519, 0.8768], ["O", 0.5305, 0.7149, 0.7832], ["O", 0.0587, 0.1547, 0.4618], ["Ti", 0.9838, 0.4388, 0.5821], ["Ti", 0.9445, 0.246, 0.4998], ["O", 0.2186, 0.541, 0.8888], ["Ti", 0.302, 0.9892, 0.7621], ["Si", 0.2997, 0.599, 0.8524], ["Ti", 0.8185, 0.94, 0.5122], ["O", 0.5049, 0.4018, 0.4816], ["O", 0.3939, 0.1176, 0.7495], ["O", 0.2117, 0.2367, 0.7107], ["Si", 0.7679, 0.304, 0.5799], ["O", 0.7882, 0.6739, 0.6282], ["O", 0.9463, 0.863, 0.5509], ["Ti", 0.5075, 0.8586, 0.6124], ["O", 0.3982, 0.5797, 0.6865], ["Si", 0.6399, 0.6585, 0.7575], ["Ti", 0.8777, 0.3699, 0.9257], ["Ti", 0.5947, 0.1337, 0.6325], ["Ti", 0.5005, 0.8185, 0.8254], ["O", 0.9376, 0.077, 0.5344], ["Ti", 0.8979, 0.8258, 0.9064], ["O", 0.1443, 0.0289, 0.7632], ["O", 0.5473, 0.2468, 0.9397], ["O", 0.8042, 0.244, 0.476], ["O", 0.143, 0.5136, 0.96], ["O", 0.9705, 0.5779, 0.5525], ["Ti", 0.3253, 0.2108, 0.6695], ["O", 0.4949, 0.954, 0.4879], ["O", 0.7891, 0.4401, 0.5967], ["O", 0.5966, 0.6426, 0.4671], ["O", 0.0017, 0.7294, 0.7946], ["O", 0.3637, 0.4107, 0.5662], ["O", 0.3545, 0.3803, 0.974], ["Ti", 0.662, 0.6988, 0.9197], ["O", 0.6006, 0.6939, 0.8613], ["O", 0.2583, 0.3073, 0.4858], ["Si", 0.005, 0.9647, 0.6613], ["O", 0.8874, 0.3456, 0.703], ["O", 0.0065, 0.0569, 0.6982], ["Ti", 0.0397, 0.7169, 0.5621], ["O", 0.865, 0.8412, 0.8502], ["O", 0.5988, 0.8594, 0.563], ["O", 0.918, 0.8581, 0.674], ["O", 0.8186, 0.4626, 0.9624], ["O", 0.7743, 0.2529, 0.9158], ["O", 0.0152, 0.3056, 0.9496], ["O", 0.0322, 0.7175, 0.6169], ["O", 0.0013, 0.4554, 0.6364], ["O", 0.9402, 0.6032, 0.6994], ["Ti", 0.3675, 0.8266, 0.9124], ["O", 0.5807, 0.9667, 0.6421], ["O", 0.9905, 0.44, 0.8893], ["Si", 0.661, 0.1689, 0.9273], ["O", 0.135, 0.1184, 0.9827], ["O", 0.2044, 0.7029, 0.6828], ["Ti", 0.919, 0.7071, 0.6575], ["O", 0.7091, 0.8709, 0.9076], ["O", 0.6529, 0.6597, 0.9809], ["O", 0.8883, 0.9558, 0.4641], ["O", 0.8629, 0.8857, 0.9727], ["O", 0.6848, 0.0805, 0.9647], ["Ti", 0.5602, 0.5368, 0.8632], ["Si", 0.9167, 0.3134, 0.7517], ["O", 0.206, 0.297, 0.8827], ["O", 0.3838, 0.9066, 0.7997], ["O", 0.4858, 0.1741, 0.5118], ["O", 0.9202, 0.953, 0.7671], ["Si", 0.3038, 0.6937, 0.5159], ["O", 0.1947, 0.7108, 0.5489], ["O", 0.2839, 0.0925, 0.6344], ["Ti", 0.6013, 0.2574, 0.4953], ["Ti", 0.003, 0.4594, 0.6945], ["Ti", 0.8698, 0.8209, 0.7951], ["O", 0.3389, 0.8438, 0.6358], ["O", 0.3658, 0.2005, 0.8315], ["O", 0.6061, 0.67, 0.7084]]}, "structure_after_r2scan": {"lattice_angstrom": [[11.347, 0.0, 0.0], [0.0, 11.347, 0.0], [0.0, 0.0, 32.228]], "sites_fractional": [["Al", 0.998, 0.0254, 0.4372], ["Ga", 0.2039, 0.232, 0.4397], ["Al", 0.0243, 0.506, 0.4467], ["Ga", 0.2162, 0.7185, 0.4375], ["Al", 0.5193, 0.0264, 0.4415], ["Ga", 0.7442, 0.2284, 0.4225], ["Al", 0.528, 0.5117, 0.4462], ["Ga", 0.7227, 0.7326, 0.442], ["As", 0.1194, 0.3797, 0.3945], ["As", 0.3615, 0.1231, 0.4008], ["As", 0.1203, 0.8786, 0.3992], ["As", 0.3762, 0.6141, 0.3992], ["As", 0.6267, 0.3853, 0.3937], ["As", 0.8795, 0.1177, 0.3845], ["As", 0.6182, 0.8755, 0.398], ["As", 0.8722, 0.619, 0.4032], ["Al", 0.0036, 0.256, 0.3488], ["Ga", 0.2483, 0.9963, 0.3529], ["Al", 0.9946, 0.7497, 0.3552], ["Ga", 0.2544, 0.4989, 0.3517], ["Al", 0.4923, 0.2495, 0.354], ["Ga", 0.7417, 0.9884, 0.3494], ["Al", 0.4942, 0.7459, 0.3536], ["Ga", 0.7557, 0.5061, 0.3515], ["As", 0.1246, 0.125, 0.3081], ["As", 0.3754, 0.375, 0.3081], ["As", 0.1246, 0.625, 0.3081], ["As", 0.3754, 0.875, 0.3081], ["As", 0.6246, 0.125, 0.3081], ["As", 0.8754, 0.375, 0.3081], ["As", 0.6246, 0.625, 0.3081], ["As", 0.8754, 0.875, 0.3081], ["Al", 0.0, 0.0, 0.2641], ["Ga", 0.25, 0.25, 0.2641], ["Al", 0.0, 0.5, 0.2641], ["Ga", 0.25, 0.75, 0.2641], ["Al", 0.5, 0.0, 0.2641], ["Ga", 0.75, 0.25, 0.2641], ["Al", 0.5, 0.5, 0.2641], ["Ga", 0.75, 0.75, 0.2641], ["As", 0.1246, 0.375, 0.2201], ["As", 0.3754, 0.125, 0.2201], ["As", 0.1246, 0.875, 0.2201], ["As", 0.3754, 0.625, 0.2201], ["As", 0.6246, 0.375, 0.2201], ["As", 0.8754, 0.125, 0.2201], ["As", 0.6246, 0.875, 0.2201], ["As", 0.8754, 0.625, 0.2201], ["Al", 0.0, 0.25, 0.176], ["Ga", 0.25, 0.0, 0.176], ["Al", 0.0, 0.75, 0.176], ["Ga", 0.25, 0.5, 0.176], ["Al", 0.5, 0.25, 0.176], ["Ga", 0.75, 0.0, 0.176], ["Al", 0.5, 0.75, 0.176], ["Ga", 0.75, 0.5, 0.176], ["As", 0.1246, 0.125, 0.132], ["As", 0.3754, 0.375, 0.132], ["As", 0.1246, 0.625, 0.132], ["As", 0.3754, 0.875, 0.132], ["As", 0.6246, 0.125, 0.132], ["As", 0.8754, 0.375, 0.132], ["As", 0.6246, 0.625, 0.132], ["As", 0.8754, 0.875, 0.132], ["Al", 0.999, 0.0017, 0.088], ["Ga", 0.2564, 0.2459, 0.0881], ["Al", 0.0023, 0.4989, 0.0883], ["Ga", 0.2533, 0.7452, 0.0876], ["Al", 0.5021, 0.0011, 0.0872], ["Ga", 0.749, 0.2502, 0.0851], ["Al", 0.4995, 0.4986, 0.0865], ["Ga", 0.7503, 0.7503, 0.0893], ["As", 0.1222, 0.3647, 0.0472], ["As", 0.395, 0.1355, 0.0405], ["As", 0.1214, 0.8674, 0.0449], ["As", 0.3752, 0.6231, 0.0409], ["As", 0.6176, 0.3733, 0.0399], ["As", 0.8818, 0.1273, 0.0416], ["As", 0.6273, 0.8743, 0.0454], ["As", 0.8839, 0.6336, 0.0462], ["Al", 0.0395, 0.2193, 0.9983], ["Ga", 0.2303, 0.0266, 0.0157], ["Al", 0.9666, 0.7846, 0.9992], ["Ga", 0.2594, 0.47, 0.0038], ["Al", 0.4769, 0.2878, 0.985], ["Ga", 0.7676, 0.9837, 0.0015], ["Al", 0.5318, 0.7274, 0.0017], ["Ga", 0.7423, 0.5209, 0.0068], ["O", 0.4244, 0.4917, 0.8459], ["O", 0.6846, 0.2945, 0.5478], ["Si", 0.7011, 0.3797, 0.797], ["Ti", 0.6099, 0.7038, 0.5268], ["Si", 0.0082, 0.9581, 0.5709], ["O", 0.6172, 0.1481, 0.4492], ["O", 0.5431, 0.1081, 0.5883], ["Si", 0.2737, 0.4024, 0.6049], ["O", 0.0664, 0.6759, 0.8786], ["Si", 0.5457, 0.5947, 0.6741], ["O", 0.2226, 0.6179, 0.8196], ["O", 0.6692, 0.4927, 0.768], ["O", 0.3025, 0.7708, 0.4819], ["Ti", 0.3659, 0.3886, 0.5109], ["O", 0.8173, 0.671, 0.9187], ["O", 0.2696, 0.7095, 0.9452], ["O", 0.508, 0.1695, 0.6724], ["O", 0.2601, 0.9199, 0.9101], ["Si", 0.0193, 0.0262, 0.7513], ["O", 0.6091, 0.4836, 0.6506], ["Si", 0.116, 0.7097, 0.8329], ["O", 0.1905, 0.2389, 0.802], ["Ti", 0.7092, 0.5396, 0.6113], ["O", 0.3273, 0.8812, 0.7163], ["Si", 0.151, 0.9393, 0.8776], ["Ti", 0.1279, 0.3877, 0.9144], ["O", 0.0186, 0.7288, 0.953], ["O", 0.6373, 0.0791, 0.8862], ["O", 0.1996, 0.459, 0.7049], ["O", 0.6934, 0.425, 0.8445], ["O", 0.9727, 0.9746, 0.6195], ["O", 0.3234, 0.3148, 0.64], ["O", 0.9728, 0.1575, 0.7629], ["O", 0.3737, 0.3452, 0.7664], ["O", 0.1616, 0.845, 0.839], ["O", 0.0558, 0.3766, 0.7574], ["O", 0.5511, 0.6897, 0.6356], ["Si", 0.2678, 0.8165, 0.6781], ["O", 0.1043, 0.6248, 0.4627], ["Si", 0.2378, 0.1906, 0.847], ["O", 0.6995, 0.0271, 0.5236], ["O", 0.2658, 0.5288, 0.6285], ["O", 0.4521, 0.6891, 0.5382], ["Ti", 0.2213, 0.3158, 0.7538], ["O", 0.1755, 0.0654, 0.8553], ["O", 0.3756, 0.7032, 0.8692], ["Ti", 0.5414, 0.0053, 0.538], ["O", 0.755, 0.1833, 0.6176], ["O", 0.1508, 0.9549, 0.5687], ["Ti", 0.4534, 0.2241, 0.7912], ["O", 0.9191, 0.2799, 0.5599], ["O", 0.7706, 0.7071, 0.7716], ["O", 0.7437, 0.7866, 0.4982], ["O", 0.3294, 0.5384, 0.4969], ["Ti", 0.137, 0.6399, 0.9301], ["O", 0.8322, 0.3309, 0.7859], ["O", 0.4922, 0.8913, 0.8834], ["O", 0.6063, 0.2735, 0.7901], ["O", 0.9931, 0.3901, 0.483], ["O", 0.1436, 0.3655, 0.5876], ["Ti", 0.2789, 0.9476, 0.6035], ["O", 0.4993, 0.7742, 0.9513], ["O", 0.6701, 0.5917, 0.5593], ["O", 0.0239, 0.9239, 0.9003], ["O", 0.1595, 0.8933, 0.6569], ["O", 0.6012, 0.5271, 0.9197], ["Si", 0.2772, 0.5534, 0.6782], ["O", 0.6356, 0.8982, 0.8293], ["O", 0.412, 0.9307, 0.5735], ["Si", 0.628, 0.9395, 0.8785], ["O", 0.5434, 0.6876, 0.787], ["O", 0.0583, 0.152, 0.4641], ["Ti", 0.9933, 0.4212, 0.5895], ["Ti", 0.9514, 0.249, 0.4991], ["O", 0.2314, 0.5183, 0.8923], ["Ti", 0.3151, 0.9659, 0.7651], ["Si", 0.3132, 0.5749, 0.8561], ["Ti", 0.8254, 0.9303, 0.5138], ["O", 0.5178, 0.3899, 0.4836], ["O", 0.4122, 0.0939, 0.7605], ["O", 0.2413, 0.2094, 0.7127], ["Si", 0.7844, 0.2784, 0.5823], ["O", 0.8082, 0.6421, 0.6341], ["O", 0.9598, 0.8307, 0.5506], ["Ti", 0.5224, 0.8359, 0.6126], ["O", 0.4154, 0.5589, 0.69], ["Si", 0.6532, 0.6338, 0.7607], ["Ti", 0.8782, 0.3574, 0.9264], ["Ti", 0.6131, 0.1055, 0.6346], ["Ti", 0.5093, 0.7947, 0.8283], ["O", 0.9371, 0.0454, 0.5407], ["Ti", 0.8963, 0.8181, 0.9097], ["O", 0.1558, 0.0016, 0.7639], ["O", 0.5483, 0.2382, 0.9413], ["O", 0.8065, 0.2426, 0.4783], ["O", 0.1397, 0.5004, 0.9617], ["O", 0.9883, 0.5476, 0.5567], ["Ti", 0.3492, 0.1867, 0.67], ["O", 0.4923, 0.9561, 0.4888], ["O", 0.8095, 0.4097, 0.6041], ["O", 0.6052, 0.6304, 0.4696], ["O", 0.0178, 0.7046, 0.7967], ["O", 0.3651, 0.4002, 0.5669], ["O", 0.3564, 0.3733, 0.976], ["Ti", 0.6644, 0.688, 0.9243], ["O", 0.6102, 0.6788, 0.8653], ["O", 0.2621, 0.2946, 0.4882], ["Si", 0.0185, 0.928, 0.6642], ["O", 0.9088, 0.3308, 0.7069], ["O", 0.0099, 0.0242, 0.7001], ["Ti", 0.0595, 0.6924, 0.5616], ["O", 0.871, 0.816, 0.8521], ["O", 0.6113, 0.8413, 0.5632], ["O", 0.9482, 0.8111, 0.6779], ["O", 0.8224, 0.4493, 0.9639], ["O", 0.7754, 0.2386, 0.9175], ["O", 0.0142, 0.294, 0.9511], ["O", 0.0568, 0.7022, 0.6155], ["O", 0.0075, 0.4814, 0.6428], ["O", 0.9623, 0.5875, 0.7096], ["Ti", 0.3733, 0.8057, 0.9154], ["O", 0.5985, 0.9403, 0.6428], ["O", 0.9936, 0.4255, 0.8904], ["Si", 0.6597, 0.1578, 0.9287], ["O", 0.1369, 0.1127, 0.9847], ["O", 0.2227, 0.6844, 0.6869], ["Ti", 0.9498, 0.6615, 0.6587], ["O", 0.7142, 0.8625, 0.9092], ["O", 0.6567, 0.6482, 0.9844], ["O", 0.8876, 0.9537, 0.4652], ["O", 0.8674, 0.8787, 0.9738], ["O", 0.682, 0.0679, 0.9658], ["Ti", 0.5769, 0.5205, 0.8666], ["Si", 0.936, 0.2918, 0.7551], ["O", 0.2034, 0.2756, 0.8851], ["O", 0.3874, 0.8757, 0.8022], ["O", 0.493, 0.171, 0.5173], ["O", 0.931, 0.9307, 0.7712], ["Si", 0.323, 0.6735, 0.5166], ["O", 0.2157, 0.6813, 0.5507], ["O", 0.296, 0.0771, 0.633], ["Ti", 0.6109, 0.2481, 0.4988], ["Ti", 0.0229, 0.447, 0.701], ["Ti", 0.8851, 0.7945, 0.7978], ["O", 0.355, 0.8251, 0.6374], ["O", 0.3813, 0.1887, 0.8403], ["O", 0.6217, 0.6467, 0.7116]]}, "definitions": "The barrier for holes is the channel's valence edge less the insulator's, and that for electrons is the insulator's conduction edge less the channel's. By our own rule, the glass's valence edge passes over one filled level for every 20 anions, which in oxides usually puts it 0.2 to 0.7 eV under the highest, and with nitrogen can put it further. Its conduction edge passes over up to as many empty levels that are spread over fewer than ten atoms.", "run_times": ["r²SCAN and HSE06 on the channel's crystal in our DFT code (8 atoms): 41 s on 16 vCPUs (AMD EPYC).", "melt, quench and vibrations of the glass with PET-MAD, 6 runs (105 atoms): 3,016 to 3,149 s each on 4 vCPUs (AMD EPYC).", "r²SCAN relaxation of the glass in our DFT code, 6 runs (105 atoms): 225 to 812 s each on 16 vCPUs (AMD EPYC, Intel Xeon).", "levels of the glass in our DFT code, once with HSE06 and twice with dielectric-dependent PBE0, 6 runs (105 atoms): 251 to 456 s each on 16 vCPUs (AMD EPYC, Intel Xeon).", "melt and quench of the insulator on the channel with PET-MAD, 10 runs (235 atoms): 505 to 1,388 s each on 16 vCPUs (AMD EPYC, Intel Xeon).", "r²SCAN relaxation of the stack in our DFT code, 10 runs (235 atoms): 285 to 1,510 s each on 16 vCPUs (AMD EPYC, Intel Xeon)."]}